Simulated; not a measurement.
{"formula": "ZnCO3", "space_group": "R-3c", "property": "the elastic constants, and the bulk, shear and Young's moduli, in HSE06", "method": {"name": "small strains in HSE06, starting from the crystal as relaxed in HSE06", "program": "dft", "run_in": "HSE06", "as_run": ["The DFT code strained the relaxed crystal in HSE06. Its stresses are corrected for a coarse k-mesh by runs of r²SCAN."], "by_quantity": ["bulk modulus: HSE06, Hill's mean"], "in_general": "The crystal is relaxed in HSE06, with D3 dispersion if its ground state is in HSE06+D3 or has layers, chains or molecules, and strained slightly along each independent direction, in its magnetic order. Each cell's atoms are relaxed on a coarse k-mesh, and r²SCAN's change of stress on a fine one corrects for that, except in magnetic, correlated or nearly gapless insulators. The moduli are Hill's means at 0 K. The DFT code relaxes the crystal and each strained cell's atoms, and gives the stresses. Our own scripts combine them and fit the constants."}, "notes": ["The DFT code strained the relaxed crystal in HSE06. Its stresses are corrected for a coarse k-mesh by runs of r²SCAN."], "structure": {"cell": {"a": 4.657, "c": 15.12}, "sites": [["Zn", "6b", 0, 0, 0], ["C", "6a", 0, 0, 0.25], ["O", "18e", 0.2746, 0, 0.25]], "relaxed_in": "HSE06", "starting_structure": "a measured one from the Crystallography Open Database"}, "values": {"bulk_modulus_in_HSE06_in_GPa": 128, "shear_modulus_in_HSE06_in_GPa": 55, "Young's_modulus_in_HSE06_in_GPa": 144}, "notes_on_the_results": {"notes": ["Elastic constants in GPa (atoms relaxed under strains of about 1%, x along a and y in the plane of a and b): C₁₁ = 253, C₁₂ = 114, C₁₃ = 76.4, C₃₃ = 157, C₄₄ = 41.4, C₁₄ = 5.5.", "A polycrystal, by Hill's mean: bulk modulus 128 GPa, shear modulus 54.8 GPa, Young's modulus 144 GPa, Poisson's ratio 0.31.", "Held at HSE06's lattice and not its own, and with its atoms relaxed, r²SCAN gives a bulk modulus of 128 GPa and a shear modulus of 55.0 GPa."]}, "run_times": {"this_calculation": ["r²SCAN relaxation in a fixed cell for the elastic constants (10 atoms, 200 k-points, 4 steps): 11 s on 4 vCPUs (AMD EPYC).", "r²SCAN relaxation in a fixed cell for the elastic constants, 4 runs (10 atoms, 200 k-points): from 9 s (6 steps) to 18 s (5 steps) on 16 vCPUs, summing to 53 s.", "HSE06 relaxation in a fixed cell for the elastic constants, 4 runs (10 atoms, 36 k-points): from 19 s to 29 s (both of those: 2 steps) on 16 vCPUs, summing to 94 s.", "r²SCAN single point for the elastic constants, 8 runs (10 atoms): from 2 s (36 k-points) to 5 s (200 k-points) on 4 vCPUs (AMD EPYC), summing to 26 s.", "Together these used 42 vCPU-minutes."]}}